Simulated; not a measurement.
{"formula": "BaTiO3", "space_group": "R3m", "property": "point defect", "of": {"defect": "Ta on Ti's site"}, "method": {"name": "r²SCAN supercell at one k-point, searched from several starting structures in PBEsol, relaxed in VASP, given its energies by single points in our DFT code, corrected for its size, and set against HSE06's band edges, with VASP's changes of energy in a larger supercell of 130 atoms", "program": "VASP 6.6.1 for the supercells' structures, with our DFT code for their energies, our DFT code for the band edges and the permittivity, and pydefect 0.10.1 for the correction", "known_error": "Twenty donors' levels were 0.15 eV from measured ones on average, but the seven deeper than 0.1 eV were 0.4 off and the worst 1.4; formation energies were 0.5 eV off for Schottky and Frenkel pairs, nearly all in halides, and a like calculation of neutral oxygen vacancies was 0.8 eV off; those tests had no larger supercell. All those tests but the oxygen vacancies' had VASP's energies for the supercells, and not our DFT code's. The cells weren't relaxed again in our DFT code, which would usually change the energies only slightly. A capture's relaxation and emission peak are more sensitive to that."}, "notes": ["Charges from +1 to −1 were calculated, in a supercell of 60 atoms whose images lie 9.8 Å apart. There, at one mean-value k-point, away from Γ, VASP relaxed ten defect structures with PBEsol, and then, with r²SCAN, the best at each charge that the defect held. A relaxation stops, often at its first step in the second functional, once it is predicted to gain under 4 meV more in the first or 8 meV in the second, and that gain is counted. One that runs out of steps may have up to 50 meV left. The size correction (after Kumagai and Oba) uses a static permittivity of 24 to 46 by axis.", "Where Ta has a partly filled d or f shell, its levels are less sure, since r²SCAN misplaces such a shell.", "Only the nearest neighbours are listed, so longer bonds may be left out. In such a compound of Ti, HSE06's gap may be too wide as well as too narrow, and the levels' depths err with it. The edges' error also passes into the formation energies of charged states, and of those with a shallow or localised carrier.", "The remaining notes are on the crystal's structure and ground state.", "The gap in r²SCAN is typically 20 to 30% too narrow, by our tests."], "values": {"host_band_gap_eV": 3.96, "stable_charges": [1, 0], "further_charges_may_be_stable": true, "transition_levels": [{"charges": "+1/0", "above_valence_band_eV": 3.59, "below_conduction_band_eV": 0.38, "kind": "electron localised at the defect"}], "formation_energy_with_fermi_level_at_valence_band_top_eV": {"+1": -3.41, "0": 0.17}, "formation_energy_with_fermi_level_in_mid_gap_eV": -1.43, "growth_for_these_energies": {"favours_the_defect": "most", "chemical_potentials_from_elements_at_0_K_eV": {"Ta": 0.0, "Ti": -0.64}, "in_equilibrium_with": ["solid Ba₃Ti₂TaO₉ (structure by analogy)"]}, "unpaired_electrons": {"+1": 0, "0": 1}}, "structure": {"cell": {"a": 5.68, "c": 6.994}, "sites": [["Ba", "3a", 0, 0, 0], ["Ti", "3a", 0, 0, 0.4865], ["O", "9b", 0.1635, 0.8365, 0.3496]], "relaxed_in": "r²SCAN", "starting_structure": "a measured one from the Crystallography Open Database"}, "ground_state": {"method": "r²SCAN", "program": "our DFT code", "energy_above_hull_meV_per_atom": 0, "magnetic_order": "none"}, "notes_on_the_results": {"notes": ["Aligned by the mean electrostatic potential, HSE06's valence-band top lies 0.71 eV below r²SCAN's, and its conduction-band bottom 0.42 eV above r²SCAN's, whose gap is 2.82 eV with the supercell's settings. Unless it is said below, a deep level stays put while those edges move, so its depth changes by that edge's shift.", "The formation energies and levels are from single points in our DFT code with r²SCAN, at the same k-point, on the structures that VASP relaxed: the perfect cell's and the defect's at a charge of +1, and also as the trapped electron distorts it. The elements' energies are our DFT code's too, as the chemical potentials are. The structures, the spins, the orbitals that decide which states count, the changes in the larger supercell and the relaxation that follows a capture are VASP's. So are r²SCAN's own gap and band edges above, and the energy by which the perfect crystal traps a carrier, which therefore compares only roughly with the energies here.", "With r²SCAN, VASP also relaxed the states that are stable or nearly so in a larger supercell, of 130 atoms whose images lie 12.7 Å apart, and corrected them likewise. That changed their energies by +0.03 eV at +1 and −0.11 eV at 0 with the electron trapped. The results include those changes, while the structures, the relaxation that follows a capture and any other state's energy are the first cell's. Counting from the valence-band top, the first cell alone gave (+1/0) at 3.73 eV. A still larger cell might move (+1/0) by up to as much again, either way.", "At the level (+1/0) the electron is localised on a single Ti (one with 6 O neighbours). Its energy is taken from the orbital that it fills, in the distorted cell with that orbital empty, since r²SCAN would spread it out, and moves with the conduction-band bottom from r²SCAN to HSE06. It isn't known whether the defect can turn negative, since no starting structure put a second electron into the first one's distortion.", "At a charge of +1, it has 6 O at 1.97 to 2.05 Å, where Ti had 6 O at 1.87 to 2.16 Å. At a charge of 0 the defect has the localised electron. 58% of its orbital is on one Ti, with 21% in all on three more Ti nearby. The first Ti's 6 bonds to O, of 1.87 to 2.14 Å, change by between −0.04 and +0.17 Å.", "No figures are given for its capture of a hole at a charge of 0, since the larger supercell changed the energies of the two charges, but the atoms' relaxation between them was calculated only in the smaller one.", "By this method an electron also traps itself in the perfect crystal, by 0.27 eV, so no more than the rest of its depth binds it to the defect.", "O₂ is taken as no richer than at 1000 K and 1 bar, and all else is at 0 K. With the Fermi level less than 3.41 eV above the valence-band top its energy is below zero, so it would form until it had pushed the Fermi level back."]}, "run_times": {"this_property": ["Our DFT code, r²SCAN single point, 5 runs: from 6 s (5 atoms, 128 k-points) to 20 s (60 atoms, 1 k-point) on 4 vCPUs, summing to 62 s.", "Our DFT code, HSE06 single point with band energies (5 atoms, 128 k-points, bands at 2 k-points): 14 s on 16 vCPUs (AMD EPYC).", "Our DFT code, r²SCAN single point with band energies, 2 runs (5 atoms, 250 k-points): 6 s (bands at 4 k-points) and 11 s (bands at 22 k-points) on 4 vCPUs.", "Our DFT code, r²SCAN DFPT Γ-point phonons, permittivity and Born charges with their ground state (5 atoms, 128 k-points, 128-point k-mesh for the density and further k-points of its own for the field's response): 19 s on 4 vCPUs (AMD EPYC).", "pydefect, finite-size charge corrections, 16 runs: 2 to 4 s each on 4 vCPUs, summing to 39 s.", "Its runs, timed or not, include those on the perfect crystal, and any on an element, but not those behind its hull of competing phases."]}}